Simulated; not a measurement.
{"formula": "Rb2PbBr6", "space_group": "Fm-3m", "property": "refractive index and optical absorption", "method": {"name": "r²SCAN+rVV10 by independent particles, moved to HSE06's gap, without excitons, local fields, phonons or spin–orbit coupling", "program": "dft", "known_error": "In our tests on 54 crystals with direct gaps over 1.2 eV, it missed the refractive index measured below the gap by 3% on average, while Abbe numbers were about a quarter too high, and absorption near the edge was often only half the measured."}, "caution": "Some of these results are doubtful; see the notes after them.", "values": {"refractive_index_at_long_wavelengths": 2.08, "electronic_permittivity": 4.34, "refractive_index_at_589_nm": 2.18, "abbe_number": null, "onset_of_direct_absorption_at_1_per_μm_eV": 1.46, "onset_above_band_gap_eV": 0.46, "onset_of_direct_absorption_at_10_per_μm_eV": 2.26, "direct_absorption_at_589_nm_per_μm": 8.5, "efficiency_of_an_ideal_solar_cell_0.5_μm_thick_by_direct_absorption_percent": 19.6}, "structure": {"cell": {"a": 10.7}, "sites": [["Rb", "8c", 0.25, 0.25, 0.25], ["Pb", "4a", 0, 0, 0], ["Br", "24e", 0.2526, 0, 0]], "relaxed_in": "r²SCAN+rVV10", "starting_structure": "a calculated one from the Alexandria database"}, "ground_state": {"method": "r²SCAN+rVV10", "program": "dft", "energy_above_hull_meV_per_atom": 32, "magnetic_order": "none"}, "notes_on_the_results": {"notes": ["Every transition is moved up by 0.63 eV, which makes the least direct gap 0.99 eV, as in HSE06. That is also its band gap.", "The transition across r²SCAN+rVV10's least direct gap, at Γ, is forbidden or nearly so: its Kane energy 2|p|²/m is under 0.01 eV. The first transition at that point whose mean Kane energy is 1 eV or more lies 0.47 eV higher.", "Direct absorption that is under 1 per μm, but can still matter in a thick piece, begins at the least direct gap of 0.99 eV.", "Up to 8 eV, the mean ε₂, smoothed by 0.1 eV, has peaks of 2.4 at 2.5 eV, 0.42 at 3.8 eV and 4.0 at 4.8 eV.", "Light of 589 nm lies above the direct gap, so the index there is the real part of a complex one, which we haven't tested and which can change fast with the wavelength. The index doesn't rise from 656 nm to 486, where it is 2.23 and 1.94, so it has no Abbe number.", "Sunlight (AM1.5G) offers 48.6 mA/cm² above the band gap of 0.99 eV, of which a film 500 nm thick on a mirror, with no reflection at its front, absorbs 30.8. With only the radiative loss of a perfect absorber with that gap, a film's efficiency would be 19.6%. That is as uncertain as the absorption near the edge.", "The shift exceeds the gap that it corrects, so the strength of the absorption near the edge is uncertain. If p, d or f levels of Pb form a band edge, spin–orbit coupling mixes them, which can brighten a weak or forbidden transition, though not one that parity forbids.", "Spin–orbit coupling, which is left out, narrows the least direct gap by 0.07 eV, and may move the onsets by as much.", "The onsets share the error of HSE06's gap. In our tests on 27 semiconductors to which it gave under 1 eV, HSE06 missed the measured gap by 0.2 eV on average.", "The remaining notes are on the crystal's structure and ground state.", "In r²SCAN+rVV10, a gap as narrow as this crystal's is often half the real one, or less."]}, "run_times": {"this_property": ["HSE06 single point (9 atoms, 4×4×4 k-mesh): 20 s on 16 vCPUs (Intel Xeon).", "r²SCAN+rVV10 single point with independent-particle optics (9 atoms, 5×5×5 k-mesh, 90 bands, k·p interpolation between the k-points): 48 s on 4 vCPUs (Intel Xeon).", "r²SCAN+rVV10 single point with independent-particle optics (9 atoms, 5×5×5 k-mesh, 1 k-point for the optics, 13 empty bands): 25 s on 4 vCPUs (Intel Xeon).", "Together these used 10 vCPU-minutes."]}}